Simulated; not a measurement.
{"formula": "GdScO3", "space_group": "R-3", "property": "electric field gradients and quadrupole couplings", "method": {"name": "r²SCAN", "program": "dft", "known_error": "In our tests on 74 crystals, none a known magnet or with a U, 83 quadrupole couplings lay typically 10% from the measured ones, but small ones can be far off, and in four salts with nearly degenerate d orbitals Fe's Mössbauer splittings were mostly 1.6 to 3 times too large."}, "notes": ["The gradients are for atoms at rest. Vzz is the tensor's principal value of largest size. A coupling is the size of eQVzz/h, for the isotope's tabulated quadrupole moment Q (Stone, IAEA, INDC(NDS)-0833, 2021).", "Spin–orbit coupling is left out, which can move the gradients at and beside Gd. In our tests it moved some heavy elements' by next to nothing, and Bi's in Bi₂Se₃ by over half.", "The gradient at Gd is less sure than the known error says: in our tests on three metals, Gd's was 0.4 to 1.6 times the measured one.", "The gradients are those of the magnetic state, whose order, uneven filling of the orbitals or slight distortion can give a site a gradient or an asymmetry that the structure's symmetry forbids. Where it makes a site's atoms differ, the largest is given. An NQR line leaves out the hyperfine field of that order, which would split it.", "The remaining notes are on the crystal's structure and ground state.", "The gap in r²SCAN is typically 20 to 30% too narrow, by our tests.", "r²SCAN can choose the wrong magnetic order, or give one to a crystal that really has none."], "caution": "Some of these results are doubtful; see the notes after them.", "structure": {"cell": {"a": 5.583, "c": 14.856}, "sites": [["Gd", "6c", 0, 0, 0.1352], ["Sc", "6c", 0, 0, 0.3509], ["O", "18f", 0.0266, 0.3072, 0.2539]], "relaxed_in": "r²SCAN", "starting_structure": "a calculated one from the Open Quantum Materials Database"}, "values": {"sites": {"Gd": {"Vzz_1e21_V_per_m2": 11.8, "asymmetry": 0.0, "isotope": "155Gd", "quadrupole_coupling_size_MHz": 362, "highest_NQR_line_MHz": 181}, "Sc": {"Vzz_1e21_V_per_m2": 1.56, "asymmetry": 0.0, "Vzz_axis": "along c", "isotope": "45Sc", "quadrupole_coupling_size_MHz": 8.3, "highest_NQR_line_MHz": 1.78}, "O": {"Vzz_1e21_V_per_m2": 0.84, "asymmetry": 0.98, "isotope": "17O", "quadrupole_coupling_size_MHz": 0.519, "highest_NQR_line_MHz": 0.138}}}, "ground_state": {"method": "r²SCAN", "program": "dft", "energy_above_hull_meV_per_atom": 73, "magnetic_order": "antiferromagnetic"}, "notes_on_the_results": {"notes": ["Where the asymmetry is near 1, Vzz's sign and axis say little.", "The remaining notes are on the crystal's structure and ground state.", "The crystal lies 73 meV per atom above another structure of this formula, a measured one (COD 1539552) in space group Pnma."]}, "run_times": {"this_property": ["r²SCAN single point with electric field gradients (10 atoms, 7×7×7 k-mesh, spin-polarised): 21 s on 16 vCPUs (AMD EPYC)."]}}